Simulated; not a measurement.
{"formula": "Y2CoGe", "space_group": "Amm2", "property": "magnetocrystalline anisotropy and orbital moments", "method": {"name": "r²SCAN with spin–orbit coupling, in the projected form, by second variation, summed by tetrahedra", "program": "dft", "known_error": "On 20 ferromagnetic metals in our tests, given their measured structures and orders, it had the measured easy direction for 16 and the anisotropy constant within a factor of two for 10, but another order can reverse its sign. r²SCAN has no unique form for spins that can tilt. On 60 random magnets with small cells, in the DFT code but with smearing, older PAW data and coarser k-meshes, the spin–orbit part in its multicollinear form, which we trust less, differed from the projected form's by a median of 21%, and had the other sign for 6. In the projected form, second variation came within 10% of self-consistent runs for 56 of the 58 of those that had both."}, "notes": ["The anisotropy is for 0 K, and includes the dipolar energy. We haven't tested the orbital moments against measurements.", "An element's sites are numbered as they come in the structure.", "The remaining notes are on the crystal's structure and ground state.", "r²SCAN puts the magnetic metals Cr, Fe and Co too low in energy beside many of their compounds, so one that has been made can seem unstable, most of all where that element is among its competing phases.", "r²SCAN can give a metal moments that are too large, or that the real one lacks, and can choose the wrong order."], "structure": {"cell": {"a": 4.081, "b": 3.995, "c": 10.845}, "sites": [["Y", "2a", 0, 0, 0], ["Y", "2b", 0.5, 0, 0.2786], ["Co", "2a", 0, 0, 0.7125], ["Ge", "2b", 0.5, 0, 0.5683]], "relaxed_in": "r²SCAN", "starting_structure": "a calculated one from the Open Quantum Materials Database"}, "values": {"anisotropy_constant_MJ_per_m3": 0.31, "anisotropy_energy_meV_per_magnetic_atom": 0.17, "easy_axis": "c", "hard_axis": "b", "direction_is_clear_of_the_k_point_error": true, "spin_magnetisation_T": 0.12, "orbital_moments_μB": {"spins along c": {"Y1": -0.001, "Y2": -0.016, "Co": 0.094, "Ge": -0.001}, "spins along a": {"Y1": -0.007, "Y2": -0.008, "Co": 0.079, "Ge": 0.005}}}, "ground_state": {"method": "r²SCAN", "program": "dft", "energy_above_hull_meV_per_atom": 116, "magnetic_order": "ferromagnetic"}, "notes_on_the_results": {"notes": ["Spin–orbit coupling is added to the collinear state by second variation. In r²SCAN the spin moments within atomic spheres are Y1 −0.09, Y2 −0.17, Co 1.62 μB.", "The easiest direction is c. Spins along a cost 0.169 meV per magnetic atom more, and along b, the hardest, 0.321. The barrier between the first two is K = 0.306 MJ/m³, to within about 0.031 from the k-points and how they are summed.", "In meV per magnetic atom, the energy along a less that along c is made of +0.140 from spin–orbit coupling in second variation with smearing, +0.031 from removing the smearing and −0.002 from the dipolar fields between the atoms (without a sample's shape). Half the change in each element's spin–orbit energy is Y −0.028, Co +0.137, Ge +0.030. That splits what two elements cause together equally between them, and would add up to the first part if second order were exact.", "Orbital moments are means over a site's atoms, projected on orthogonalised (Löwdin) atomic orbitals, in second variation, and positive where parallel to the atom's spin.", "The anisotropy field 2|K|/M would be 6.6 T and the hardness 5.30, but no field, magnetic hardness or energy product is given as a value where μ₀M is under 0.2 T.", "The dipolar part is summed over the spin density of the run without spin–orbit coupling. It leaves out each atom's field on itself, taking an atom to be all the points that lie nearest to it.", "In its projected form, r²SCAN sees the spin density only along the direction that is being tested, so a tilt of the spins away from that direction has no exchange field.", "The finest k-mesh has 14,580 points. The directions' energies are summed on it by tetrahedra, which have no smearing but converge more slowly with the k-mesh. The density, the spin and orbital moments and the elements' shares have a Gaussian smearing of 0.1 eV. The PAW data and the cutoff, of 561 eV, are the defaults of the DFT code."]}, "run_times": {"this_property": ["r²SCAN single point (4 atoms, 540 k-points, spin-polarised): 2.2 min on 4 vCPUs (Intel Xeon).", "NumPy and SciPy, dipolar sum over the spin density: 4 s on 4 vCPUs (Intel Xeon).", "r²SCAN single point with force-theorem magnetic anisotropy, continued from the converged state, 2 runs (4 atoms, 540 k-points, spin-polarised): 4.1 min (4,320-point k-mesh for the non-self-consistent bands) and 9.9 min (14,580-point k-mesh for the non-self-consistent bands) on 4 vCPUs (Intel Xeon).", "Together these used 65 vCPU-minutes."]}}